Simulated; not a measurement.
{"formula": "Fe2Ga", "space_group": "Pnma", "property": "relaxed structure and formation energy", "method": {"name": "r²SCAN", "program": "dft", "known_error": "On magnetic metals in our tests, it missed measured formation enthalpies by 0.08 eV per atom and volumes by 2% on average. Its competing phases and elements may have used one too. Put on one zero, their energies agreed within 0.13 meV per atom in nine of ten, but about one magnetic run in fifty ended in another state."}, "notes": ["A learned potential took the relaxation's first steps, and DFT finished it. No distortion of lower symmetry was looked for, except any that an order of spins or orbitals brings, so the crystal may be unstable against one.", "The hull is built from a list of measured and predicted phases of these elements, in the same method. Most of those were relaxed by a learned potential and then loosely by DFT, which in a few left the potential's cell as it was.", "In our tests the cohesive energies of 22 transition metals missed by 0.4 eV per atom on average, and a compound carries its elements' errors in proportion.", "The states at the Fermi level are averaged over about 0.1 eV.", "A label such as Fe1 counts that element's sites, in the structure's order.", "The formation energy is relative to ferromagnetic bcc Fe and α-Ga.", "r²SCAN puts the magnetic metals Cr, Fe and Co too low in energy beside many of their compounds, so one that has been made can seem unstable, most of all where that element is among its competing phases. In our tests, the formation energies of CoSb, Co₂P, Zr₂Co, HfCo₂, FeGe, FeSi and Cr₃Si lay about 0.1 to 0.2 eV per atom above measured ones, but those of Pt's alloys with Cr or Fe (CrPt₃, FePt, FePt₃ and Fe₃Pt) lay about as far below.", "r²SCAN can give a metal moments that are too large, or that the real one lacks, and can choose the wrong order."], "structure": {"cell": {"a": 5.209, "b": 3.724, "c": 7.692}, "sites": [["Fe", "4c", 0.0981, 0.25, 0.2525], ["Fe", "4c", 0.142, 0.25, 0.9147], ["Ga", "4c", 0.1534, 0.25, 0.5884]], "relaxed_in": "r²SCAN", "before_relaxation": {"source": "a calculated one from the Alexandria database", "space_group": "Pnma", "cell": {"a": 5.166, "b": 3.798, "c": 7.595}, "sites": [["Fe", "4c", 0.0854, 0.25, 0.2484], ["Fe", "4c", 0.147, 0.25, 0.9155], ["Ga", "4c", 0.1583, 0.25, 0.5881]]}}, "values": {"formation_energy_eV_per_atom": -0.097, "energy_above_hull_meV_per_atom": 26, "cohesive_energy_eV_per_atom": 4.15, "band_gap_eV": 0.0, "states_at_fermi_level_per_eV_per_atom": 0.41, "unenhanced_sommerfeld_coefficient_mJ_per_K2_per_mol_of_atoms": 0.96, "density_g_per_cm3": 8.08, "volume_Å3_per_atom": 12.44, "magnetic_order": "ferromagnetic", "kind_of_order_is_decided_in_this_method": true, "net_moment_μB_per_formula_unit": 5.01, "dimensions_of_bonding": 3, "is_polar": false, "nearest_neighbours_Å": {"Fe–Ga": 2.51}, "neighbours": {"Fe1": "5 Ga (2 at 2.59 and 3 at 2.60 Å) and 7 Fe at 2.59 to 2.62 Å [cuboctahedron]", "Fe2": "5 Ga at 2.51 to 2.66 Å and 7 Fe at 2.59 to 2.72 Å [cuboctahedron]", "Ga": "10 Fe at 2.51 to 2.66 Å and 2 Ga at 2.81 Å [cuboctahedron]"}, "lowest_mixture_of_other_formulas": [{"formula": "Fe3Ga", "space_group": "Pm-3m", "share_of_atoms": 0.741, "formation_energy_eV_per_atom": -0.126, "structure_is_from": "the Materials Project"}, {"formula": "Fe3Ga4", "space_group": "C2/m", "share_of_atoms": 0.259, "formation_energy_eV_per_atom": -0.113, "structure_is_from": "the Materials Project"}], "energy_above_that_mixture_meV_per_atom": 26}, "notes_on_the_results": {"notes": ["Learned potentials relaxed some other structures of this formula and put them higher, and DFT didn't calculate them. The nearest are in space groups P6_3/mmc, Fmmm and P-3m1, and are estimated to lie about 60, 90 and 180 meV per atom higher.", "The relaxed crystal is itself among the listed phases, one from Alexandria."]}, "run_times": {"relaxation_and_ground_state": ["The learned potential PET-OMat, first guess at the structure, which DFT may not use (12 atoms): 7 s on 4 vCPUs (Intel Xeon).", "r²SCAN single point, 8 runs (12 atoms): from 14 s (72 k-points, spin-polarised) to 43 s (288 k-points, spin-polarised, light settings) on 4 vCPUs (AMD EPYC), summing to 4.2 min.", "r²SCAN single point, 16 runs (spin-polarised): from 11 s (12 atoms, 288 k-points, light settings) to 88 s (48 atoms, 160 k-points) on 16 vCPUs (AMD EPYC), summing to 6.7 min.", "r²SCAN relaxation, 7 runs (spin-polarised): from 23 s (12 atoms, 240 k-points, 4 steps) to 3.0 min (48 atoms, 72 k-points, 10 steps) on 16 vCPUs (AMD EPYC), summing to 6.7 min.", "r²SCAN single point with band energies (12 atoms, 600 k-points, bands at 250 k-points, spin-polarised): 33 s on 16 vCPUs (AMD EPYC).", "Together these used 4.0 vCPU-hours."]}}